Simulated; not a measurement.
{"formula": "ScTaRu", "space_group": "Cmcm", "property": "plasma frequency and Fermi velocity", "method": {"name": "r²SCAN", "program": "The DFT code and BoltzTraP2 26.3.1", "known_error": "In our tests on 28 metals, its plasma frequencies missed the measured ones by 13% in the median and were mostly too high, most of all in the magnets Fe and FeSn, at 1.7 and 2.6 times the measured."}, "notes": ["BoltzTraP2 interpolated the bands from 330 irreducible k-points. The sums over the Fermi surface are at 300 K, without spin–orbit coupling. The plasma frequency is Drude's, unscreened. All electrons are taken to have one mean free path λ, which isn't calculated. Correlations that make electrons heavier are left out."], "values": {"plasma_frequency_eV": 4.11, "rms_fermi_velocity_1e5_m_per_s": 3.7, "resistivity_times_mean_free_path_1e-16_ohm_m2": 11.7, "lowest_plasma_frequency_eV": 3.02, "highest_plasma_frequency_eV": 4.85, "resistivity_times_mean_free_path_along_best_axis_1e-16_ohm_m2": 8.32, "resistivity_times_mean_free_path_along_worst_axis_1e-16_ohm_m2": 20.9}, "structure": {"cell": {"a": 3.228, "b": 14.034, "c": 4.581}, "sites": [["Sc", "4c", 0, 0.0774, 0.25], ["Ta", "4c", 0, 0.7649, 0.25], ["Ru", "4c", 0, 0.4116, 0.25]], "relaxed_in": "r²SCAN", "starting_structure": "a calculated one from the Alexandria database"}, "ground_state": {"method": "r²SCAN", "program": "dft", "energy_above_hull_meV_per_atom": 50, "magnetic_order": "none"}, "notes_on_the_results": {"notes": ["The plasma frequency is 4.85 eV along a, 4.26 along c and 3.02 along b, with a root mean square of 4.11. On their own k-mesh, these sums have 0.82 states per eV and atom at the Fermi level.", "The resistivity times λ is 8.32 × 10⁻¹⁶ Ω m² along a, 11.4 along c and 20.9 along b, with a harmonic mean of 11.7."]}, "run_times": {"this_property": ["r²SCAN single point with band energies (6 atoms, 450 k-points, bands at 144 k-points): 13 s on 4 vCPUs (AMD EPYC).", "r²SCAN single point with band energies, 2 runs (6 atoms, 450 k-points): 6 s (bands at 330 k-points) and 10 s (bands at 320 k-points) on 16 vCPUs (AMD EPYC).", "BoltzTraP2, band interpolation and Boltzmann transport, 2 runs (6 atoms): 4 s (4 bands, 144 irreducible k-points) and 5 s (6 bands, 330 irreducible k-points) on 4 vCPUs (AMD EPYC).", "Together these used 5.7 vCPU-minutes."]}}